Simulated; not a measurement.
{"formula": "Y2MnIr3", "space_group": "R-3m", "property": "magnetic moments under pressure", "method": {"name": "r²SCAN, from cells of slightly less and more volume with the shape and atoms relaxed, at 0 K", "program": "dft", "known_error": "In our tests of r²SCAN on three strongly magnetic metals, the net moment's fall with pressure was within 12% of the measured one in two of them, but three times too small in YFe₂, and in 29 crystals whose d ln m/d ln V was 1 or more, another meta-GGA found no magnetic order in half, and typically differed by a factor of two in the rest."}, "notes": ["The values leave out spin–orbit coupling.", "The remaining notes are on the crystal's structure and ground state.", "r²SCAN can give a metal moments that are too large, or that the real one lacks, and can choose the wrong order."], "caution": "The crystal's structure or ground state is in some doubt; see the notes after the results.", "values": {"log_moment_slope_with_log_volume": 0.83, "hydrostatic_bulk_modulus_GPa": 170}, "structure": {"cell": {"a": 5.481, "c": 12.281}, "sites": [["Y", "6c", 0, 0, 0.3739], ["Mn", "3a", 0, 0, 0], ["Ir", "9d", 0.5, 0, 0.5]], "relaxed_in": "r²SCAN", "starting_structure": "a guess, made by putting other elements into another crystal's structure, and relaxing or resizing it with learned potentials"}, "ground_state": {"method": "r²SCAN", "program": "dft", "energy_above_hull_meV_per_atom": 0, "magnetic_order": "ferromagnetic"}, "notes_on_the_results": {"notes": ["With 2% less and more volume (steps of 0.02 in ln V), and the shape and atoms relaxed, in the same magnetic order, the pressure changes by +3.55 and −3.24 GPa, which is a bulk modulus of 170 GPa. Each 1% of volume changes a by 0.33% and c by 0.33%.", "The integral of the spin density's size, which is 0.75 μB per atom, changes by −1.71% when squeezed and by +1.63% when stretched, so d ln m/d ln V is 0.83. The net moment changes by −0.042 and +0.039 μB per formula unit.", "The remaining notes are on the crystal's structure and ground state.", "Learned potentials relaxed some other structures of this formula and put them higher, and DFT didn't calculate them, so one may still be lower."]}, "run_times": {"this_property": ["r²SCAN relaxation in a fixed cell, 5 runs (6 atoms, 1,024 k-points, spin-polarised): from 12 s (1 step) to 19 s (3 steps) on 16 vCPUs (AMD EPYC), summing to 78 s."]}}